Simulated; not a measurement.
{"formula": "Ca16PdAl12", "space_group": "Cm", "property": "orbital make-up of the electronic states", "method": {"name": "r²SCAN, with Löwdin's projections of the states", "program": "our DFT code", "known_error": "In our tests on 61 crystals, our DFT code and VASP agreed within 0.05 eV on a centre and 1 point on a share nine times in ten, but another choice of orbitals often changes a share by 10 to 60% of itself, and typically moves a centre by 0.1 eV, or by 0.3 for an early metal's d and 0.7 for a metal's p."}, "notes": ["Our DFT code projects the states on free atoms' orbitals, made orthogonal by Löwdin's method, and our own script averages over energy, so counts and shares are approximate.", "A shell's centre is the mean energy of the middle 80% of its filled states, over all its element's atoms, and its marks are the means around their 10% and 90% points. Its count includes its share of the bonds, so a formally empty shell has one too.", "Energies are from the Fermi level, and states are counted down to −12 eV, or −17 for Al 3p. A shell may have gaps between its marks, so its centre is a mean and needn't be a level. Weight in a distant band can pull a mark far out, and the centre too.", "Densities of states are of both spins, and are converged to about 5%, except beside narrow peaks and in dips. Those at the Fermi level are averaged over about 0.1 eV, so beside a steep edge they take in its tail.", "The rest of the states lies in shells that aren't named, such as most elements' outer s, or in no orbital, as between the atoms. Most metals' empty p shells aren't projected on, so their neighbours' counts and shares take in part of that weight.", "The empty d shell of Ca is projected on for the shares, and not for the counts.", "The d shell of Ca is wide enough to take in part of the neighbours' states, so its weight at the Fermi level can be too high.", "The remaining notes are on the crystal's structure and ground state.", "r²SCAN can give a metal moments that are too large, or that the real one lacks, and can choose the wrong order."], "caution": "The crystal's structure or ground state is in some doubt; see the notes after the results.", "values": {"filled_shells": {"Pd 4d": {"electrons_per_atom": 9.6, "centre_eV": -3.1, "lower_mark_eV": -3.6, "upper_mark_eV": -2.3}, "Al 3p": {"electrons_per_atom": 2.9, "centre_eV": -2.05, "lower_mark_eV": -5.0, "upper_mark_eV": -0.5}}, "states_at_the_fermi_level_per_eV_per_atom": 0.42, "mean_states_per_eV_per_atom_in_ranges_from_the_fermi_level": {"−1.5 to 0 eV": 0.58, "−0.3 to 0 eV": 0.49, "0 to 0.3 eV": 0.54, "0 to 1.5 eV": 0.75}, "shares_at_the_fermi_level_percent": {"Ca 3d": 53, "Al 3p": 26, "Pd 4d": 1, "the rest": 20}, "states_at_the_fermi_level_per_eV_per_atom_of_its_element": {"Ca 3d": 0.4, "Pd 4d": 0.073, "Al 3p": 0.26}}, "structure": {"cell": {"a": 11.679, "b": 15.108, "c": 9.983, "beta": 116.41}, "sites": [["Ca", "2a", 0, 0, 0], ["Ca", "2a", 0.0394, 0, 0.6554], ["Ca", "2a", 0.283, 0, 0.2871], ["Ca", "2a", 0.6312, 0, 0.384], ["Ca", "4b", 0.0244, 0.3845, 0.995], ["Ca", "4b", 0.209, 0.1909, 0.6556], ["Ca", "4b", 0.3066, 0.3097, 0.9917], ["Ca", "4b", 0.3237, 0.3313, 0.4134], ["Ca", "4b", 0.4796, 0.1996, 0.2873], ["Ca", "4b", 0.4905, 0.1162, 0.6314], ["Pd", "2a", 0.2305, 0, 0.5418], ["Al", "2a", 0.7012, 0, 0.8773], ["Al", "2a", 0.8161, 0, 0.1891], ["Al", "4b", 0.0084, 0.1929, 0.8198], ["Al", "4b", 0.0495, 0.0921, 0.3281], ["Al", "4b", 0.1411, 0.1892, 0.1426], ["Al", "4b", 0.2401, 0.0968, 0.9792], ["Al", "4b", 0.2889, 0.4078, 0.6968]], "relaxed_in": "r²SCAN", "starting_structure": "a calculated one from the Alexandria database"}, "ground_state": {"method": "r²SCAN", "program": "our DFT code", "energy_above_hull_meV_per_atom": 103, "magnetic_order": "ferromagnetic", "kind_of_order_is_decided_in_this_method": false}, "notes_on_the_results": {"notes": ["Within 1.5 eV of the Fermi level the density of states, per eV and atom and averaged over about 0.1 eV, is highest (1.04) at +1.45 eV. Within 1.5 eV of the Fermi level it is lowest (0.42) at the Fermi level.", "The remaining notes are on the crystal's structure and ground state.", "The magnetic order is undecided, since no order with opposed spins was tried."]}, "run_times": {"this_property": ["Our DFT code, r²SCAN single point with density of states, 2 runs (29 atoms, 4×4×4 k-mesh, 8×8×8 k-mesh for the density of states, spin-polarised): 13 to 14 min each on 32 vCPUs (Intel Xeon).", "Our DFT code, r²SCAN single point with density of states, 2 runs (29 atoms, 4×4×4 k-mesh, 8×8×8 k-mesh for the density of states, spin-polarised): 16 to 17 min each on 16 vCPUs (Intel Xeon).", "Together these used 24 vCPU-hours.", "Of these, the runs added for the analysis of the shells (methods run: r²SCAN) used 11 vCPU-hours.", "Of these, the runs added for the analysis of the Fermi level (methods run: r²SCAN) used 12 vCPU-hours.", "A calculation may also rest on runs that weren't added for it."]}}